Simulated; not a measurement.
{"formula": "ZnSeO3", "space_group": "Pbca", "property": "relaxed structure and ground state", "method": {"name": "PBE", "program": "VASP 6.6.1", "in_general": "The crystal is relaxed with density functional theory in VASP, a plane-wave PAW code, using PBE, a GGA functional, with spin. DFT starts from a learned potential's guess (PET-MAD or PET-OMat) where that lies near the starting structure, and from the starting structure too where the guess goes far. A few collinear magnetic orders are tried wherever a moment survives, and the relaxation keeps the starting symmetry unless such an order lowers it. All this is at 0 K, for perfectly ordered crystals, without zero-point energy, spin–orbit coupling, a Hubbard U or long-range dispersion forces. VASP gives the energies, forces and stresses, and our own optimiser moves the atoms and the cell, with the stress corrected for the finite cutoff."}, "structure": {"cell": {"a": 6.372, "b": 12.02, "c": 7.55}, "sites": [["Zn", "8c", 0.1331, 0.095, 0.1092], ["Se", "8c", 0.1103, 0.1425, 0.5357], ["O", "8c", 0.0144, 0.594, 0.1577], ["O", "8c", 0.1592, 0.5647, 0.525], ["O", "8c", 0.2026, 0.2306, 0.9666]], "relaxed_in": "PBE", "starting_structure": "a measured one from the Crystallography Open Database", "before_relaxation": {"space_group": "Pbca", "cell": {"a": 6.225, "b": 11.976, "c": 7.188}, "sites": [["Zn", "8c", 0.1352, 0.0957, 0.1074], ["Se", "8c", 0.1118, 0.1425, 0.5445], ["O", "8c", 0.0154, 0.5932, 0.1518], ["O", "8c", 0.1602, 0.5655, 0.5311], ["O", "8c", 0.202, 0.234, 0.9657]]}}, "values": {"volume_Å3_per_atom": 14.46, "density_g_per_cm3": 4.42, "formation_energy_eV_per_atom": -1.066, "band_gap_eV": 3.94, "least_direct_gap_eV": 3.94, "magnetic_order": "none"}, "measured": ["Measured at an unlisted temperature: a = 6.225 Å, b = 11.976 Å and c = 7.188 Å (Bensch and Günter, Zeitschrift für Kristallographie 174, 291, 1986; COD 9017370). The relaxed volume is 7.9% larger. In the measured cell, the relaxed fractional coordinates put every atom within 0.07 Å of its measured place."], "notes_on_the_results": {"notes": ["Relaxed ZnSeO₃: space group Pbca, 40 atoms in the primitive cell, 14.46 Å³ per atom, 4.42 g/cm³", "Neighbours: Zn has 5 O at 1.99 to 2.28 Å. Se has 3 O (1 at 1.72, 1 at 1.74 and 1 at 1.76 Å) [SeO₃ trigonal pyramid]. O1 has 1 Se at 1.76 Å and 2 Zn at 1.99 and 2.28 Å. O2 has 1 Se at 1.74 Å and 2 Zn at 2.03 and 2.15 Å. O3 has 1 Se at 1.72 Å and 1 Zn at 2.00 Å (Se–O–Zn 119°). The shortest Zn–Zn distance is 3.29 Å.", "Formation energy: −1.066 eV per atom, from hcp Zn (space group P6_3/mmc), trigonal Se (space group P3_121) and O₂ molecules.", "Magnetism: no moments survive from a start with parallel spins.", "Band gap (PBE): 3.94 eV, direct, at a point near k = (0, 0, 0.26). The valence bands are as high at a point near k = (0.14, 0, 0.29), to within 0.01 eV. Here k is in the reciprocal axes of the conventional cell."]}, "run_times": {"this_calculation": ["The learned potential PET-MAD, first guess at the structure, which DFT may not use (40 atoms): 11 s on 4 vCPUs (Intel Xeon).", "VASP, PBE single point, 2 runs (40 atoms): 3.4 min (12 k-points, spin-polarised, light settings) and 4.6 min (36 k-points) on 32 vCPUs (AMD EPYC).", "The learned potential PET-OMat, finite-difference Hessian to precondition DFT's relaxation (40 atoms): 17 s on 4 vCPUs (Intel Xeon).", "VASP, PBE relaxation (40 atoms, 12 k-points, 5 steps): 7.9 min on 32 vCPUs (AMD EPYC).", "VASP, PBE single point with band energies (40 atoms, 18 k-points, bands at 89 k-points): 13 min on 32 vCPUs (Intel Xeon).", "Together these used 15 vCPU-hours."]}}